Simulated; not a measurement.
{"formula": "Al2BiSb", "space_group": "I-42d", "property": "point defect", "of": {"defect": "Sb vacancy"}, "method": {"name": "DD-RSH-CAM supercell at one k-point, with the atoms held where r²SCAN+rVV10 left them after a search in PBEsol, and corrected for its size", "program": "Our DFT code for the hybrid's energies, with VASP 6.6.1 for the search and the defect's orbitals, our DFT code for the band gap and the permittivities, and pydefect 0.10.1 for the correction", "known_error": "Seven anion vacancies' levels were 0.2 eV from measured ones on average. Those checks against measurement, and any on this hybrid's levels in the notes, took its energies from VASP, and weren't repeated with our DFT code's, which are used here."}, "notes": ["Charges from +3 to −3 were calculated, in a supercell of 48 atoms whose images lie 11.7 Å apart. There, at one mean-value k-point, away from Γ, VASP relaxed 19 defect structures with PBEsol, and then, with r²SCAN+rVV10, the best at each charge that the defect held. A relaxation stops, often at its first step in the second functional, once it is predicted to gain under 4 meV more in the first or 8 meV in the second, and that gain is counted. One that runs out of steps may have up to 50 meV left. The size correction (after Kumagai and Oba) uses a static permittivity of 13.4.", "Only the nearest neighbours are listed, so longer bonds may be left out.", "The remaining notes are on the crystal's structure and ground state.", "The ground state's two gaps alone don't show whether spin–orbit coupling has inverted the bands.", "Without spin–orbit coupling, the gap in r²SCAN+rVV10 of a compound of Pb, Bi or Po can be far wider than the real one, as it is in PbTe and Bi₂Te₃.", "With spin–orbit coupling a gap in r²SCAN+rVV10 is usually too narrow, unless the bands are inverted, so it needn't be nearer the real one than the gap without."], "caution": "Some of these results are doubtful; see the notes after them.", "structure": {"cell": {"a": 6.247, "c": 12.489}, "sites": [["Al", "8d", 0.2591, 0.25, 0.125], ["Bi", "4a", 0, 0, 0], ["Sb", "4b", 0, 0, 0.5]], "relaxed_in": "r²SCAN+rVV10", "starting_structure": "a calculated one from the Alexandria database"}, "values": {"host_band_gap_eV": 1.35, "stable_charges": [1, -1, -3], "further_charges_may_be_stable": true, "transition_levels": [{"charges": "+1/-1", "above_valence_band_eV": 0.45, "below_conduction_band_eV": 0.9}, {"charges": "-1/-3", "above_valence_band_eV": 1.17, "below_conduction_band_eV": 0.18}]}, "ground_state": {"method": "r²SCAN+rVV10", "program": "our DFT code", "energy_above_hull_meV_per_atom": 14, "magnetic_order": "none"}, "notes_on_the_results": {"notes": ["VASP then ran DD-RSH-CAM on six of the defect's structures and on the perfect cell, with the atoms held. Those are the states that were stable in r²SCAN or might become so, and the hybrid hasn't tested any other charge. The valence-band top is the perfect cell's highest level, moved by r²SCAN's step from its k-point to the true top, and the gap of 1.3 eV is DD-RSH-CAM's by our DFT code. These values leave out spin–orbit coupling, which narrows the ground state's gap by 0.39 eV. DD-RSH-CAM's share of exact exchange falls from 100% at short range to 8% at long range, which is the inverse of the crystal's electronic permittivity, and is half way between at 0.4 Å. Our DFT code then ran each of VASP's DD-RSH-CAM supercells again, with its own PAW files, starting from VASP's spins, and sought no other spin. The hybrid's energies and forces, the potentials for its size corrections and the perfect cell's levels are all our DFT code's. VASP's runs give only the shapes and heights of the defect's orbitals, which decide whether a state counts, and the atoms' shares of the spin.", "As the Fermi level rises through the gap, the defect's charge goes from +1 to −1, then −3. (+1/−1) lies 0.45 eV above the valence-band top and 0.90 eV below the conduction-band bottom. It takes more than one electron at once (negative U), and there the charge 0 lies 0.15 eV higher. (−1/−3) lies 1.17 eV above the valence-band top and 0.18 eV below the conduction-band bottom. It takes more than one electron at once, but there the charge −2 lies 0.05 eV higher, so near that a negative U isn't shown.", "Counting from the valence-band top, the study from r²SCAN+rVV10's energies, in HSE06's gap of 1.3 eV, has (+1/−1) at 0.39 eV; (−1/−2) at 1.08 eV; (−2/−3) at 1.15 eV. That puts (+1/−1) 0.88 eV, (−1/−2) 0.18 eV and (−2/−3) 0.11 eV below HSE06's conduction-band bottom.", "At a charge of +1, its 4 nearest Al (at first 2.67 Å away) move by up to 0.3 Å outwards and 0.6 Å inwards. At a charge of −1, its 4 nearest Al (at first 2.67 Å away) move about 0.5 Å inwards. At a charge of −3, one Al atom nearby moves 1.1 Å towards the site, and then has 3 Al at 2.72 to 3.16 Å, 1 Sb at 2.82 Å and 2 Bi at 3.12 Å, while 3 other Al atoms move 0.8 Å towards the site.", "That near the conduction-band bottom, and at so high a charge, (−1/−3) may not lie in the gap at all, given the error of the correction for the cell's size."]}, "run_times": {"this_property": ["Our DFT code, r²SCAN DFPT permittivity and Born charges with their ground state (8 atoms, 5×5×5 k-mesh, 9×9×9 k-mesh for the density and further k-points of its own for the field's response): 66 s on 16 vCPUs (AMD EPYC).", "Our DFT code, RPA@r²SCAN dielectric matrix at one q-point with its ground state (8 atoms, 4 k-points, 1,017 empty bands, 150 eV screening cutoff): 17 s on 16 vCPUs (AMD EPYC).", "Our DFT code, DD-RSH-CAM single point (8 atoms, 75 k-points): 3.7 min on 16 vCPUs (Intel Xeon).", "Our DFT code, DD-RSH-CAM's screened stand-in single point with band energies (8 atoms, 75 k-points, bands at 3 k-points): 69 s on 16 vCPUs (AMD EPYC).", "Our DFT code, r²SCAN single point, 2 runs (8 atoms): 5 s (36 k-points) and 8 s (147 k-points) on 4 vCPUs (AMD EPYC).", "Our DFT code, r²SCAN single point with band energies, 2 runs (8 atoms, 36 k-points): 6 s (bands at 14 k-points) and 10 s (bands at 49 k-points) on 4 vCPUs (AMD EPYC).", "Our DFT code, HSE06 single point with band energies (8 atoms, 75 k-points, bands at 3 k-points): 60 s on 16 vCPUs (AMD EPYC).", "Our DFT code, r²SCAN single point with band energies (8 atoms, 75 k-points, bands at 4 k-points): 6 s on 4 vCPUs (AMD EPYC).", "Our DFT code, r²SCAN DFPT Γ-point phonons, permittivity and Born charges with their ground state (8 atoms, 5×5×5 k-mesh, 9×9×9 k-mesh for the density and further k-points of its own for the field's response): 75 s on 16 vCPUs (AMD EPYC).", "pydefect, finite-size charge corrections, 32 runs: 2 to 4 s each on 4 vCPUs, summing to 78 s.", "Our DFT code, DD-RSH-CAM single point of a supercell, 7 runs (1 k-point): from 2.9 min (47 atoms) to 9.8 min (47 atoms, spin-polarised) on 4 vCPUs (Intel Xeon), summing to 38 min.", "Its runs, timed or not, include those on the perfect crystal, and the semilocal search for the defect's structures."]}}